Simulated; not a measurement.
{"material": "amorphous Zr₃₆Hf₂₆Nb₂₃Al₁₅ oxide", "nominal_atomic_percent": {"Al": 4.93, "Hf": 8.55, "Nb": 7.57, "O": 67.11, "Zr": 11.84}, "how_its_cells_were_made": "The learned potential PET-MAD-S 1.6 cooled 6 melts of about 99 atoms (starting temperature 4200 to 4500 K) at 93 to 99 K/ps, with its pressure corrected to DFT's, to 45% of their starting temperature, and then to 300 K in a few ps. VASP, in r²SCAN+rVV10 without spin, then relaxed each glass's atoms and volume at 0 K. Springs kept the hot anions from pairing. So fast a quench leaves more disorder than a real glass has, and the composition may really crystallise or unmix.", "cell": "Number 6 of 6. One cell's values scatter about the glass's.", "atoms_in_the_cell": {"Al": 4, "Hf": 8, "Nb": 8, "O": 66, "Zr": 12}, "structure": {"method": "A learned potential's quench, last relaxed in r²SCAN+rVV10 by our DFT code.", "cubic_cell_side_angstrom": 10.577, "positions_angstrom": {"Al": [[9.15, 9.29, 2.13], [2.89, 0.38, 6.4], [7.75, 8.67, 0.06], [9.59, 8.03, 8.3]], "Hf": [[4.12, 5.76, 9.58], [4.76, 2.76, 8.5], [0.13, 0.22, 10.27], [0.45, 5.79, 10.4], [2.67, 8.44, 8.72], [9.2, 0.7, 7.57], [6.12, 8.61, 8.23], [2.63, 3.23, 0.53]], "Nb": [[6.57, 7.95, 5.2], [0.05, 2.76, 2.43], [9.32, 5.81, 4.09], [4.59, 0.07, 0.07], [8.76, 0.37, 4.4], [8.8, 3.71, 9.19], [1.11, 2.92, 7.79], [5.12, 4.31, 3.46]], "O": [[1.59, 1.9, 3.1], [9.63, 2.04, 3.96], [0.15, 9.63, 1.42], [8.26, 0.21, 2.59], [5.47, 8.66, 3.49], [2.16, 9.47, 6.98], [3.33, 7.22, 2.74], [6.19, 3.4, 2.2], [3.32, 4.91, 4.53], [9.61, 2.83, 7.35], [5.24, 9.25, 6.38], [9.9, 9.73, 8.64], [7.24, 3.45, 10.38], [2.62, 2.7, 8.93], [0.33, 6.79, 3.99], [4.84, 6.9, 5.32], [4.5, 3.8, 10.25], [5.72, 1.32, 9.77], [5.8, 5.92, 2.64], [7.89, 7.0, 4.23], [9.06, 2.44, 1.42], [7.84, 4.62, 7.95], [1.92, 9.74, 10.21], [0.22, 4.11, 9.11], [2.28, 7.35, 5.54], [2.35, 5.1, 10.27], [8.79, 1.71, 9.45], [4.1, 2.57, 3.92], [8.57, 10.22, 0.25], [8.76, 4.87, 2.6], [1.04, 6.89, 1.44], [9.0, 5.23, 10.49], [3.66, 0.01, 4.79], [6.29, 4.21, 4.92], [7.98, 7.93, 9.09], [6.24, 1.06, 4.26], [0.86, 4.31, 1.44], [4.56, 7.34, 8.22], [3.36, 4.35, 2.12], [5.85, 6.22, 0.17], [10.11, 10.49, 5.89], [2.39, 6.49, 8.18], [4.22, 1.24, 7.15], [4.48, 4.66, 7.79], [0.88, 1.9, 0.62], [5.96, 0.46, 1.53], [3.62, 1.45, 0.97], [7.24, 10.38, 7.8], [1.76, 1.72, 6.16], [5.99, 8.93, 10.54], [7.45, 9.65, 5.23], [1.91, 4.18, 6.55], [3.91, 9.6, 1.73], [6.34, 2.53, 7.3], [0.6, 1.18, 8.43], [4.26, 9.78, 8.95], [8.05, 1.47, 5.94], [0.29, 7.42, 9.35], [0.71, 4.19, 3.87], [9.18, 4.81, 5.58], [3.47, 7.56, 0.11], [8.18, 7.91, 1.54], [9.67, 9.22, 3.84], [9.97, 7.71, 6.63], [6.99, 7.37, 6.87], [1.84, 9.11, 3.61]], "Zr": [[3.62, 8.47, 4.5], [1.98, 8.71, 1.58], [7.75, 3.54, 6.2], [2.24, 3.05, 4.69], [4.69, 0.78, 3.13], [1.92, 5.64, 2.86], [6.07, 0.6, 6.26], [0.48, 8.62, 5.31], [7.53, 1.44, 0.67], [7.22, 4.98, 1.16], [3.38, 5.9, 6.5], [5.08, 7.66, 1.59]]}}, "density": {"method": "The volume that VASP's r²SCAN+rVV10 gave after the learned potential's quench.", "known_error": "It was 4% from the measured density (root mean square) in 45 oxide glasses and dense films.", "g_per_cm3": 6.22}, "thermal_conductivity": {"method": "Calculated by the harmonic theory of Allen and Feldman, in r²SCAN+rVV10 without spin, by our plane-wave PAW DFT code. That relaxed the cell's atoms again at its volume, to 0.003 eV/Å, and found its force constants by perturbation theory, at 500 eV and Γ. They were interpolated to 4×4×4 wavevectors, with the long-ranged forces of the Born charges. A mode's diffusivity sums its couplings to the others by the heat flux, and we gave that sum's delta function a Gaussian's standard deviation of 1.2 meV, which is four spacings of the lower half of the modes. The modes have Bose–Einstein statistics, and the structure is frozen at every temperature. Anharmonicity, the long free paths of sound waves, any electrons' heat and a film's interfaces are left out.", "known_error": "It usually reads low, and it failed its check on films. For about 55 bulk oxide glasses at room temperature, it gave a median 0.8 of the measured value, and 0.65 to 1.1 for eight in ten. About a quarter of those were measured as diffusivities, which we multiplied by our own heat capacities. For 19 oxide and nitride films the median was 0.8 too, but that range was 0.5 to 1.6, and it predicted the changes between one laboratory's films no better than assuming none. In–Zn and In–Ga–Zn oxides read 0.45 to 0.75, and no oxide of Hf or Zr could be checked. Other temperatures are nearly unchecked, and the cold values can be much lower still, as Si₃N₄'s was at 100 K.", "cautions": ["Some of these results are doubtful; see the notes after them."], "at_300_k_w_per_m_k": 0.966, "along_x_y_and_z_at_300_k_w_per_m_k": [0.953, 0.921, 1.02], "by_temperature_w_per_m_k": {"100 K": 0.458, "150 K": 0.649, "200 K": 0.79, "250 K": 0.893, "300 K": 0.966, "400 K": 1.06, "500 K": 1.11, "600 K": 1.14}, "notes_on_the_results": {"cautions": ["In this cell, some interpolated modes away from Γ are imaginary, and are left out."]}}, "dielectric_response": {"method": "Perturbation theory in r²SCAN+rVV10 by our DFT code, on a shifted 2×2×2 mesh, with the ions' part from the harmonic modes at Γ. One soft mode can dominate that part in a cell.", "known_error": "These weren't themselves checked against measurements. In 356 oxide cells both constants were a median 2% above those of a method in VASP, whose static constant erred by about 25% against measured oxides. That one was 1.6 to 1.8 times too high for five of nine films with much La or Zr, and only 0.4 to 0.6 of the four highest measured constants, those of Nb₂O₅, SrTa₂O₆, LaLuO₃ and a bismuth borate.", "electronic_dielectric_constant": 4.65, "static_dielectric_constant": 22.5, "mean_born_charges_e": {"Al": 3.0, "Hf": 5.15, "Nb": 5.98, "O": -2.48, "Zr": 5.23}}, "run_times": ["r²SCAN+rVV10 relaxation, perturbation theory with a field and Allen–Feldman sums in our DFT code (98 atoms): 484 s on 16 vCPUs (AMD EPYC)."]}